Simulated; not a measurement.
{"formula": "MgInF6", "space_group": "Fm-3m", "property": "magnetic ordering temperature, exchange couplings and magnons", "method": {"name": "r²SCAN linear response, with a classical Monte Carlo", "program": "The DFT code and UppASD 6.0.2"}, "notes": ["These values belong to the calculated collinear order, which may well not be the real one, and another order would have others.", "The spins are turned slightly, with all the electrons free to relax, and the energy is mapped on E = −Σ J e·e over pairs of unit vectors, so a positive J favours parallel spins.", "The Curie–Weiss temperature is much rougher than an ordering temperature, and can have the wrong sign where couplings compete.", "A coupling's neighbours are the number of such pairs that an atom of its first site has, on average.", "The remaining notes are on the crystal's structure and ground state.", "r²SCAN can give a metal moments that are too large, or that the real one lacks, and can choose the wrong order."], "caution": "Some of these results are doubtful; see the notes after them.", "values": {"curie_temperature_K": 99, "mean_field_temperature_K": 139, "curie_weiss_temperature_K": 139, "model_keeps_the_order": true, "magnon_bandwidth_meV": 633, "spin_wave_stiffness_meV_Å2": 542, "exchange_stiffness_pJ_per_m": 1.7, "mean_spins_with_what_they_induce_μB": {"F": 0.17}, "chief_couplings": [{"pair": "F–F", "distance_Å": 2.77, "neighbours": 4, "J_meV": 4.55}, {"pair": "F–F", "distance_Å": 2.93, "neighbours": 4, "J_meV": 3.38}, {"pair": "F–F", "distance_Å": 3.92, "neighbours": 1, "J_meV": 3.18}, {"pair": "F–F", "distance_Å": 4.03, "neighbours": 4, "J_meV": 0.69}, {"pair": "F–F", "distance_Å": 4.14, "neighbours": 1, "J_meV": 3.39}, {"pair": "F–F", "distance_Å": 4.94, "neighbours": 16, "J_meV": -0.69}, {"pair": "F–F", "distance_Å": 5.7, "neighbours": 8, "J_meV": 0.88}, {"pair": "F–F", "distance_Å": 5.7, "neighbours": 4, "J_meV": 0.24}]}, "structure": {"cell": {"a": 8.061}, "sites": [["Mg", "4a", 0, 0, 0], ["In", "4b", 0.5, 0.5, 0.5], ["F", "24e", 0.2433, 0, 0]], "relaxed_in": "r²SCAN", "starting_structure": "a calculated one from the Alexandria database"}, "ground_state": {"method": "r²SCAN", "program": "dft", "energy_above_hull_meV_per_atom": 167, "magnetic_order": "ferromagnetic"}, "notes_on_the_results": {"notes": ["No d or f shell in it has a moment of over 0.25 μB, so the model takes the atoms with the largest moments for its spins. Such moments needn't act as rigid spins, so its temperatures may be far off.", "An oxide or a halide without a gap is often a false metal, whose couplings can be far from the real crystal's.", "In this calculation it is a metal.", "All of one atom's couplings add up to: F +35.9 meV. The model fades them out between 12 and 24 Å, and each sum is of the faded ones, though the chief couplings are given whole.", "In the model this order is stable against every small turn, so no spiral, canting or other order lies lower.", "Moments this small change their size as they turn, which the model leaves out, so the temperatures may be wrong by a factor of two or more.", "The magnons are from linear spin-wave theory without anisotropy. The higher magnons would be broadened by the electrons' spin flips. The model holds these small moments at a fixed size, so its magnons may be far off.", "The response is on a k-mesh of 729 points, with a smearing of 0.1 eV.", "A metal's distant couplings converge slowly. In our test on 142 metals of up to 16 atoms, by the force theorem, a k-mesh 1.5 times as fine, with the couplings faded out by 36 Å, changed the mean-field temperature by a median 1%. It changed those stiffnesses and magnon speeds that we would give as values by a median 3%, and one in ten by over 14%, and it reversed the order's stability against small turns in 9 of the metals.", "The remaining notes are on the crystal's structure and ground state.", "The crystal's carriers and moments are those of holes in its anions' p bands. A functional without exact exchange spreads such holes too far, and so can a hybrid on the same symmetric structure. A real crystal would probably trap them, on single anions or in bonds between two, and not be a magnetic metal."]}, "run_times": {"this_property": ["r²SCAN single point (8 atoms, 5×5×5 k-mesh, spin-polarised, light settings): 5 s on 4 vCPUs (AMD EPYC).", "r²SCAN single point with exchange couplings (8 atoms, 9×9×9 k-mesh, spin-polarised): 5.2 min on 4 vCPUs (Intel Xeon).", "UppASD, classical Heisenberg Monte Carlo temperature scan with the model's ground state and spin waves (6 spins and 7,962 couplings per cell, supercells of some thousands of spins): 11 min on 2 vCPUs (AMD EPYC).", "Together these used 44 vCPU-minutes."]}}